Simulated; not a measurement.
{"formula": "Sr3Mg4Ga4", "space_group": "Immm", "property": "Bader charges", "method": {"name": "r²SCAN, with Bader's analysis of the density", "program": "our DFT code", "known_error": "In our tests on over 100 crystals, our DFT code's and VASP's mean charges of an element differed by 0.01 e in the median, and by about 0.3 e at most, in perchlorates, where our DFT code's match a calculation with all the electrons."}, "notes": ["Sites are numbered by element in the order of the structure's list, and are given only where an element's atoms differ by 0.05 e or more.", "A Bader charge is not an oxidation state: in a salt it's usually smaller, and in an alloy it also counts how the atoms share the space.", "Our own script averages the atoms' charges, and gives any maximum of the density on a bond between two like atoms of a non-metal or metalloid to those atoms.", "Electrons between the atoms, as in an electride, count as an atom's unless the density has a maximum there."], "values": {"mean_charges_e": {"Sr": 1.3, "Mg": 1.28, "Ga": -2.25}, "charges_of_unlike_sites_e": {"Sr1": 1.36, "Sr2": 1.27, "Ga1": -1.73, "Ga2": -2.77}, "mean_basin_volumes_Å3": {"Sr": 21.3, "Mg": 10.1, "Ga": 44.8}}, "structure": {"cell": {"a": 4.69, "b": 7.733, "c": 15.641}, "sites": [["Sr", "2a", 0, 0, 0], ["Sr", "4j", 0.5, 0, 0.3748], ["Mg", "8l", 0, 0.3071, 0.3281], ["Ga", "4h", 0, 0.168, 0.5], ["Ga", "4i", 0, 0, 0.2177]], "relaxed_in": "r²SCAN", "starting_structure": "a calculated one from the Alexandria database"}, "ground_state": {"method": "r²SCAN", "program": "our DFT code", "energy_above_hull_meV_per_atom": 38, "magnetic_order": "none"}, "run_times": {"this_property": ["Our DFT code, r²SCAN single point with Bader charges (11 atoms, 384 k-points): 15 s on 16 vCPUs (AMD EPYC)."]}}